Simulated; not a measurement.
{"formula": "LiMnO(AsO4)", "space_group": "P-1", "property": "band gap", "method": {"name": "HSE06, without phonons or spin–orbit coupling", "program": "dft", "known_error": "In our tests on 44 magnetic insulators of 3d metals, HSE06 missed the measured gap, mostly an edge of absorption, by 0.7 eV on average, and was usually too wide."}, "notes": ["Whether the gap is direct is judged in the zone of the magnetic cell, which is twice as large as the crystal's primitive cell and folds its bands.", "Excitations within a partly filled d shell can absorb light far below this gap.", "The remaining notes are on the crystal's structure and ground state.", "r²SCAN+U can choose the wrong magnetic order, or give one to a crystal that really has none."], "structure": {"cell": {"a": 5.147, "b": 5.362, "c": 6.858, "alpha": 105.13, "beta": 102.8, "gamma": 106.8}, "sites": [["Li", "2i", 0.3355, 0.7257, 0.2915], ["Mn", "1a", 0, 0, 0], ["Mn", "1b", 0, 0, 0.5], ["As", "2i", 0.3095, 0.6741, 0.7584], ["O", "2i", 0.0319, 0.6512, 0.8552], ["O", "2i", 0.0962, 0.9435, 0.2541], ["O", "2i", 0.2946, 0.8593, 0.5908], ["O", "2i", 0.3008, 0.3617, 0.6143], ["O", "2i", 0.3867, 0.2022, 0.0329]], "relaxed_in": "r²SCAN+U (U = 1.7 eV on Mn)", "starting_structure": "a calculated one from the Materials Project"}, "values": {"band_gap_eV": 2.76, "gap_type": "indirect", "least_direct_gap_eV": 2.84, "sizes_of_the_largest_moments_within_atomic_spheres_μB": {"Mn": 2.5}}, "ground_state": {"method": "r²SCAN+U", "program": "dft", "energy_above_hull_meV_per_atom": 30, "band_gap_eV": 1.57, "magnetic_order": "antiferromagnetic"}, "run_times": {"this_property": ["HSE06 single point with band energies (32 atoms, 24 k-points, bands at 6 k-points, spin-polarised): 91 s on 16 vCPUs (AMD EPYC)."]}}